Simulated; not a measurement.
{"formula": "PbCuAsS3", "space_group": "Pmn2_1", "property": "the electronic and static permittivities, Born charges and optical vibrations at Γ", "method": {"name": "the dielectric response, starting from the crystal as relaxed in revPBE+D3", "program": "our DFT code", "run_in": "revPBE+D3", "as_run": ["Our DFT code calculated the response to a field and the vibrations at Γ by perturbation theory in revPBE+D3, for the relaxed crystal."], "by_quantity": ["birefringence: revPBE+D3, of the electrons alone, at long wavelengths; in size", "refractive index: revPBE+D3, of the electrons alone, at long wavelengths"], "in_general": "Perturbation theory gives the electronic permittivity and, except in most magnets, the Born charges. Where it can't take the ground state's functional, another stands in. Harmonic vibrations give the ions' part. Against measurements, r²SCAN's electronic permittivity was typically 5% off (HSE06's 2%), at worst 31% high or 66% low, and the top frequency 3%. Across 120 crystals, r²SCAN's static permittivity was typically 4% off below 20, and 21% above. Our DFT code gives the electrons' response and force constants. A repeat uses VASP. Our own scripts take slopes where runs give only forces or Berry phases, impose symmetry and sum rules, find the modes, and apply Gonze and Lee's formulas."}, "notes": ["Our DFT code calculated the response to a field and the vibrations at Γ by perturbation theory in revPBE+D3, for the relaxed crystal."], "caution": "Some of these results are doubtful; see the notes after them.", "structure": {"cell": {"a": 7.587, "b": 7.933, "c": 8.481}, "sites": [["Pb", "2a", 0, 0.0671, 0], ["Pb", "2a", 0, 0.4192, 0.3018], ["Cu", "4b", 0.2443, 0.2211, 0.7436], ["As", "2a", 0, 0.0049, 0.4709], ["As", "2a", 0, 0.5634, 0.881], ["S", "2a", 0, 0.2571, 0.5984], ["S", "2a", 0, 0.7263, 0.1058], ["S", "4b", 0.2267, 0.0683, 0.3005], ["S", "4b", 0.232, 0.3954, 0.9619]], "relaxed_in": "revPBE+D3", "starting_structure": "a measured one from the Crystallography Open Database"}, "values": {"electronic_permittivity": 10.6, "static_permittivity": 22.1, "refractive_index": 3.256, "birefringence": 0.127, "lowest_optical_vibration_at_Γ_in_cm⁻¹": 40, "highest_vibration_at_Γ_without_the_longitudinal_shift_in_cm⁻¹": 361, "highest_vibration_at_Γ_with_the_longitudinal_shift_in_cm⁻¹": 363}, "notes_on_the_results": {"notes": ["Electronic permittivity ε∞, with the ions held: 10.29 along a, 11.12 along b and 10.41 along c, with a mean of 10.60. Well below the gap and above the vibrations, the mean gives a refractive index of 3.256, and the birefringence is 0.127. In revPBE+D3, whose gaps are usually too narrow, the least direct gap is only 0.78 eV, and spin–orbit coupling is left out, so the index and the figures that follow from it may be far off.", "Born charges in e, as means over directions, with their range over an element's sites: Pb +3.92 to +4.35, Cu +0.34, As +1.90 to +2.23, S −2.48 to −1.72.", "Static permittivity, with the ions free and the cell held: 23.0 along a, 23.3 along b and 20.1 along c, with a mean of 22.1. Of the 11.5 that the ions add to the mean, 2.45 comes from the vibration at 138 cm⁻¹ (kinetic energy 90% S) and 1.48 from that at 66 cm⁻¹ (43% Pb, 24% As, 19% Cu and 14% S). The lowest vibration that adds 0.1 or more is at 41 cm⁻¹ (68% Pb and 14% Cu), and adds 0.28. The polar vibrations' mean frequency, weighted by what each adds and taken over inverse squares, is 86 cm⁻¹.", "Optical vibrations at Γ, without the longitudinal shift, run from 40 to 361 cm⁻¹, and number 69. The lowest one's kinetic energy is 72% Pb and 15% As, and the highest one's 77% S and 23% As. With the field that a long polar wave brings, the highest frequency in any direction is 363 cm⁻¹."], "on_the_method": {"caveats": ["In revPBE+D3, whose gaps are usually too narrow, the least direct gap is only 0.78 eV, and spin–orbit coupling is left out, so the index and the figures that follow from it may be far off."]}}, "run_times": {"this_calculation": ["Our DFT code, revPBE+D3 DFPT Γ-point phonons, permittivity and Born charges with their ground state (24 atoms, 96 k-points, 384-point k-mesh for the field's response in a reduced basis): 39 min on 32 vCPUs (Intel Xeon)."]}}